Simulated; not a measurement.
{"formula": "Pd3Se", "space_group": "Immm", "property": "Bader charges", "method": {"name": "r²SCAN, with Bader's analysis of the density", "program": "our DFT code", "known_error": "In our tests on over 100 crystals, our DFT code's and VASP's mean charges of an element differed by 0.01 e in the median, and by about 0.3 e at most, in perchlorates, where our DFT code's match a calculation with all the electrons."}, "notes": ["A Bader charge is not an oxidation state: in a salt it's usually smaller, and in an alloy it also counts how the atoms share the space.", "Our own script averages the atoms' charges, and gives any maximum of the density on a bond between two like atoms of a non-metal or metalloid to those atoms.", "Electrons between the atoms, as in an electride, count as an atom's unless the density has a maximum there."], "caution": "The crystal's structure or ground state is in some doubt; see the notes after the results.", "values": {"mean_charges_e": {"Pd": 0.02, "Se": -0.07}, "mean_basin_volumes_Å3": {"Pd": 15.7, "Se": 15.8}}, "structure": {"cell": {"a": 3.201, "b": 4.404, "c": 8.944}, "sites": [["Pd", "2a", 0, 0, 0], ["Pd", "4j", 0.5, 0, 0.2789], ["Se", "2c", 0.5, 0.5, 0]], "relaxed_in": "r²SCAN", "starting_structure": "a calculated one from the Alexandria database"}, "ground_state": {"method": "r²SCAN", "program": "our DFT code", "energy_above_hull_meV_per_atom": 117, "magnetic_order": "none"}, "notes_on_the_results": {"notes": ["The remaining notes are on the crystal's structure and ground state.", "Another structure of this formula, one built by analogy with a form of Pd₃S, in space group Cmcm, lies 97 meV per atom below the crystal."]}, "run_times": {"this_property": ["Our DFT code, r²SCAN single point with Bader charges (4 atoms, 3,456 k-points): 36 s on 4 vCPUs (AMD EPYC)."]}}